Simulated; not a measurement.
{"formula": "Sc2IrZn", "space_group": "P4/mmm", "property": "relaxed structure and formation energy", "method": {"name": "r²SCAN", "program": "dft", "known_error": "On alloys and other crystals with few anions or none in our tests, it missed measured formation enthalpies by 0.05 eV per atom and volumes by 1.5% on average. Its competing phases and elements may have used any of our builds. Put on one zero, their energies agreed within 0.13 meV per atom in nine of ten, but about one magnetic run in fifty ended in another state."}, "notes": ["A learned potential took the relaxation's first steps, and DFT finished it. No distortion of lower symmetry was looked for, except any that an order of spins or orbitals brings, so the crystal may be unstable against one.", "The values with spin–orbit coupling rest on a further run, with no atom moved. All the others leave it out.", "The hull is built from a list of measured and predicted phases of these elements, in the same method. Most of those were relaxed by a learned potential and then loosely by DFT, which in a few left the potential's cell as it was.", "In our tests the cohesive energies of 22 transition metals missed by 0.4 eV per atom on average, and a compound carries its elements' errors in proportion.", "The states at the Fermi level are averaged over about 0.1 eV.", "The formation energy is relative to hcp Sc (ferromagnetic in r²SCAN, unlike the real metal; the moments lower that metal by about 40 meV per Sc atom), fcc Ir and hcp Zn."], "values": {"formation_energy_eV_per_atom": -0.77, "energy_above_hull_meV_per_atom": 19, "cohesive_energy_eV_per_atom": 4.93, "band_gap_eV": 0.0, "states_at_fermi_level_per_eV_per_atom": 0.54, "unenhanced_sommerfeld_coefficient_mJ_per_K2_per_mol_of_atoms": 1.27, "density_g_per_cm3": 8.34, "volume_Å3_per_atom": 17.3, "magnetic_order": "none", "formation_energy_with_spin_orbit_eV_per_atom": -0.763, "band_gap_with_spin_orbit_eV": 0.0, "states_at_fermi_level_with_spin_orbit_per_eV_per_atom": 0.54, "dimensions_of_bonding": 3, "is_polar": false, "nearest_neighbours_Å": {"Sc–Ir": 2.82, "Sc–Zn": 2.82}, "neighbours": {"Sc": "4 Ir at 2.82 Å, 4 Zn at 2.82 Å and 6 Sc (2 at 3.21 and 4 at 3.28 Å)", "Ir": "8 Sc at 2.82 Å, 2 Ir at 3.21 Å and 4 Zn at 3.28 Å", "Zn": "8 Sc at 2.82 Å, 2 Zn at 3.21 Å and 4 Ir at 3.28 Å"}, "lowest_mixture_of_other_formulas": [{"formula": "Sc4Ir3Zn", "space_group": "R-3m", "share_of_atoms": 0.571, "formation_energy_eV_per_atom": -0.968, "structure_is_by_analogy": true}, {"formula": "Sc6IrZn5", "space_group": "Cmmm", "share_of_atoms": 0.429, "formation_energy_eV_per_atom": -0.55, "structure_is_from": "Alexandria"}], "energy_above_that_mixture_meV_per_atom": 19}, "structure": {"cell": {"a": 4.639, "c": 3.215}, "sites": [["Sc", "2e", 0, 0.5, 0.5], ["Ir", "1a", 0, 0, 0], ["Zn", "1c", 0.5, 0.5, 0]], "relaxed_in": "r²SCAN", "before_relaxation": {"source": "a calculated one from the Open Quantum Materials Database", "space_group": "P4/mmm", "cell": {"a": 4.667, "c": 3.219}, "sites": [["Sc", "2e", 0, 0.5, 0.5], ["Ir", "1a", 0, 0, 0], ["Zn", "1c", 0.5, 0.5, 0]]}}, "notes_on_the_results": {"notes": ["Another structure of this formula, one from the Materials Project in space group Fm-3m, lies 13 meV per atom below the crystal. That structure has a formation energy of −0.783 eV per atom and 17.3 Å³ per atom, and is listed with 4 atoms in its primitive cell. On its own mesh of k-points, that structure's gap is zero in r²SCAN.", "No lower state came from starting with parallel or opposed spins."]}, "run_times": {"relaxation_and_ground_state": ["The learned potential PET-MAD, first guess at the structure, which DFT may not use (4 atoms): 8 s on 4 vCPUs (AMD EPYC).", "r²SCAN single point, 11 runs: from 4 s (4 atoms, 448 k-points, spin-polarised, light settings) to 25 s (8 atoms, 224 k-points, spin-polarised, light settings) on 4 vCPUs, summing to 2.0 min.", "r²SCAN relaxation (4 atoms, 512 k-points, 4 steps): 13 s on 4 vCPUs (Intel Xeon).", "r²SCAN relaxation (4 atoms, 2,940 k-points, 5 steps): 10 s on 16 vCPUs (Intel Xeon).", "r²SCAN single point with band energies (4 atoms, 600 k-points, bands at 282 k-points): 6 s on 4 vCPUs (AMD EPYC).", "r²SCAN single point with density of states (4 atoms, 2,000 k-points): 18 s on 4 vCPUs (Intel Xeon).", "r²SCAN+SOC single point with density of states (4 atoms, 2,000 k-points): 25 s on 16 vCPUs (Intel Xeon).", "Together these used 20 vCPU-minutes."]}}